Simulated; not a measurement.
{"material": "ErH₂ on GaN(0001)", "family": "contacts to nitride semiconductors", "design": {"semiconductor": "GaN", "face": "(0001)", "contact": "ErH2"}, "name": "ErH₂ on GaN(0001)", "semiconductor": "GaN", "semiconductor_face": "(0001)", "contact": "ErH2", "contact_structure": "relaxed from COD 9009012", "contact_space_group": "Fm-3m", "spin": "none, so any magnetic order is left out", "terminating_element": null, "segregated_element": null, "method": "Periodic cells of alternating semiconductor and contact, each with two interfaces and its own orientation of the contact, which takes the strain. The learned potential PET-MAD chose each cell's endings and arrangement. Our DFT code then relaxed all but the semiconductor's middle in r²SCAN (PAW, 480 eV). That build's own runs of the bulk crystals set its energies and levels against tables of the crystals' lattices, energies of formation and HSE06 band edges. A barrier joins r²SCAN's Fermi level to the bulk's HSE06 band edges through the electrostatic potential in that middle, with spin–orbit coupling in the valence edge. It is the named face's, and the interface energy is the mean of that face's and the opposite one's. The interface energy is against the bulk semiconductor and the strained contact, whose strain energy is the learned potential's, at the chemical potentials given, which are in the middle of any range that is left free, and against the pure element for any added atoms. That with no reservoir has each cell at the potentials that favour it least, of those that the two crystals allow. A relaxation has settled once its forces are under 0.12 eV/Å and the next step promises under 0.03 eV, or once they are under 0.35 eV/Å and two steps have gained under 0.03 eV.", "check_against_measurements": {"summary": "This method failed its comparison with measurements on such contacts. Against published electron barriers of 13 contacts on GaN and AlN, it was 1.16 eV off (root mean square), though studies of n-type and p-type layers differ by more than that among themselves. Within one study, the difference between two contacts was 1.00 eV off, which is worse than the 0.42 eV of predicting none. AlGaN₂, BN, most compounds and interface energies are unchecked. That comparison came before the search was made to favour stoichiometric faces, and a rerun of most of its cases was still worse than predicting none. The calculated gaps of GaN and AlN are 3.15 and 5.61 eV, against a measured 3.43 (Liu et al., MRS Proceedings) and 6.02 (Physical Review B 82, 075208, 2010). So these values are this method's, and aren't known to be a real contact's.", "properties": {}}, "notes": ["on this polar face the barrier is rough, as the potential's slope in the semiconductor's middle is followed in a straight line to the face", "the 4f electrons of Er are held in the core, as for a trivalent atom", "every interface is clean and at 0 K; the search lets the outer 3 to 4 Å of each crystal mix, which for a reactive metal can take up most or all of the contact, as that may be only 11 Å thick", "the search is short and can miss the lowest arrangement, and the barriers have no image lowering or band bending", "the k-mesh is shifted to leave out the zone's centre, so states at a band's very edge aren't sampled; a negative barrier means that the Fermi level lies in the band, and its size is rough", "VASP supplied the band edges' small steps from the k-mesh to the true extrema, and the spin–orbit shift", "the learned potential was given Y in place of Er", "in choosing the cells, any more or less N than a stoichiometric face has was priced at whichever end of the semiconductor's range of chemical potentials favours it least", "the search could add or remove outer atoms, so the element that meets the contact needn't be the one that usually ends this face"], "caution": "Some of these results are doubtful; see the notes after them.", "electron_barrier_eV": 0.82, "hole_barrier_eV": 2.33, "hse06_band_gap_eV": 3.15, "interface_energy_J_per_m2": 0.9, "interface_energy_with_no_reservoir_J_per_m2": 2.01, "values_are": "means over the cells", "cells_without_a_result": 0, "barrier_standard_error_eV": 0.27, "barrier_standard_error_is": "from the 0.27 eV by which such a contact's cells usually scatter", "chemical_potentials_against_the_elements_eV": {"Ga": -0.65, "N": -0.65, "Er": -1.17, "H": -0.59}, "cells": [{"contact_face": "(111)", "contact_strains_percent": [2.1, 2.1], "area_angstrom2": 35.2, "formula": "H27Er16Ga32N35", "electron_barrier_eV": 0.82, "hole_barrier_eV": 2.33, "interface_energy_J_per_m2": 0.9, "rough_electron_barrier_at_the_opposite_face_eV": 0.19, "depth_of_the_deepest_atom_whose_bonding_differs_from_the_bulks_angstrom": 5.2, "k_mesh": [6, 6, 1], "largest_force_eV_per_angstrom": 0.205, "relaxation_settled": true, "thickest_mixed_layer_angstrom": 1.6, "contact_atoms": 43, "contact_atoms_over_3.6_angstrom_from_the_semiconductors": 25, "structure_from_the_learned_potential": {"lattice_angstrom": [[6.377, 0.0, 0.0], [-3.188, 5.523, 0.0], [-1.697, 1.482, 37.327]], "species": ["H", "H", "H", "H", "H", "H", "H", "H", "Er", "Er", "Er", "N", "N", "N", "N", "Ga", "Ga", "Ga", "Ga", "N", "N", "N", "N", "Ga", "Ga", "Ga", "Ga", "N", "N", "N", "N", "Ga", "Ga", "Ga", "Ga", "N", "N", "N", "N", "Ga", "Ga", "Ga", "Ga", "N", "N", "N", "N", "Ga", "Ga", "Ga", "Ga", "N", "N", "N", "N", "Ga", "Ga", "Ga", "Ga", "N", "N", "N", "N", "Ga", "Ga", "Ga", "Ga", "Ga", "Ga", "N", "N", "Ga", "N", "N", "Ga", "Er", "H", "N", "N", "N", "Er", "Er", "Er", "H", "H", "H", "H", "H", "H", "Er", "Er", "Er", "H", "H", "H", "H", "H", "H", "Er", "Er", "Er", "H", "H", "H", "H", "H", "H", "Er", "Er", "Er"], "cartesian_positions_angstrom": [[2.079, 3.63, -15.034], [5.263, 1.88, -15.032], [2.152, -0.003, -15.027], [1.154, 5.514, -13.582], [0.97, 1.747, -13.582], [4.177, 3.787, -13.58], [-0.026, 3.685, -12.946], [3.165, 1.844, -12.993], [2.106, 3.668, -12.743], [5.273, 1.839, -12.738], [2.108, 0.015, -12.728], [0.006, 0.001, -10.971], [3.171, 0.002, -10.713], [1.609, 2.782, -10.706], [4.796, 2.741, -10.705], [3.191, 1.842, -10.043], [0.054, 1.841, -10.029], [1.576, 4.647, -10.026], [-1.614, 4.558, -10.023], [0.011, 1.829, -8.112], [1.604, 4.618, -8.111], [-1.606, 4.603, -8.11], [3.191, 1.842, -8.108], [1.605, 2.766, -7.456], [4.785, 2.753, -7.456], [3.184, 0.007, -7.455], [0.003, 0.002, -7.433], [0.001, 0.001, -5.505], [4.786, 2.761, -5.517], [-0.0, 5.521, -5.517], [1.595, 2.764, -5.518], [1.593, 4.603, -4.862], [3.19, 1.842, -4.865], [-1.591, 4.601, -4.862], [0.003, 1.844, -4.862], [1.594, 4.602, -2.917], [3.188, 1.841, -2.917], [-1.594, 4.602, -2.917], [0.0, 1.841, -2.917], [0.0, 0.0, -2.277], [4.783, 2.761, -2.277], [0.0, 5.522, -2.277], [1.594, 2.761, -2.277], [0.0, 0.0, -0.32], [4.783, 2.761, -0.32], [0.0, 5.522, -0.32], [1.594, 2.761, -0.32], [1.594, 4.602, 0.32], [3.188, 1.841, 0.32], [-1.594, 4.602, 0.32], [0.0, 1.841, 0.32], [1.594, 4.602, 2.277], [3.188, 1.841, 2.277], [-1.594, 4.602, 2.277], [0.0, 1.841, 2.277], [0.0, 0.0, 2.917], [4.783, 2.761, 2.917], [0.0, 5.522, 2.917], [1.594, 2.761, 2.917], [-0.03, 0.043, 5.008], [4.792, 2.768, 4.9], [-0.006, 5.438, 4.823], [1.612, 2.777, 4.918], [1.562, 4.586, 5.561], [3.206, 1.802, 5.469], [-1.613, 4.599, 5.482], [0.022, 1.922, 5.568], [3.031, 0.673, 7.474], [-0.077, 0.15, 7.89], [-1.642, 4.743, 7.58], [1.445, 4.774, 7.809], [-1.727, 2.888, 8.159], [-0.007, 2.041, 7.82], [3.144, 2.007, 8.964], [1.492, 2.973, 8.974], [3.707, 0.019, 10.062], [-2.104, 5.174, 10.425], [1.283, 3.508, 10.917], [-1.54, 5.25, 11.284], [4.604, 1.323, 11.598], [-0.683, 3.225, 12.235], [2.48, 1.682, 12.345], [2.593, 5.196, 12.454], [3.607, 3.358, 13.252], [0.376, 5.058, 13.259], [0.437, 1.488, 13.266], [-0.677, 3.288, 14.649], [2.54, 1.501, 14.639], [2.536, 5.182, 14.701], [0.391, 5.14, 15.448], [3.598, 3.316, 15.478], [0.414, 1.492, 15.479], [1.47, 3.327, 16.211], [-1.719, 5.162, 16.202], [4.65, 1.466, 16.199], [0.404, 1.48, 17.732], [3.59, 3.32, 17.73], [0.401, 5.158, 17.722], [1.467, 3.318, 18.48], [-1.72, 5.157, 18.478], [4.654, 1.473, 18.468], [2.53, 5.16, 19.23], [2.529, 1.477, 19.23], [-0.661, 3.317, 19.229], [1.468, 3.319, 20.769], [-1.721, 5.16, 20.768], [4.656, 1.478, 20.755], [2.523, 5.174, 21.462], [2.549, 1.475, 21.462], [-0.667, 3.301, 21.459]]}, "structure_relaxed_in_r2scan": {"lattice_angstrom": [[6.377, 0.0, 0.0], [-3.188, 5.523, 0.0], [-1.426, 1.734, 36.605]], "species": ["H", "H", "H", "H", "H", "H", "H", "H", "Er", "Er", "Er", "N", "N", "N", "N", "Ga", "Ga", "Ga", "Ga", "N", "N", "N", "N", "Ga", "Ga", "Ga", "Ga", "N", "N", "N", "N", "Ga", "Ga", "Ga", "Ga", "N", "N", "N", "N", "Ga", "Ga", "Ga", "Ga", "N", "N", "N", "N", "Ga", "Ga", "Ga", "Ga", "N", "N", "N", "N", "Ga", "Ga", "Ga", "Ga", "N", "N", "N", "N", "Ga", "Ga", "Ga", "Ga", "Ga", "Ga", "N", "N", "Ga", "N", "N", "Ga", "Er", "H", "N", "N", "N", "Er", "Er", "Er", "H", "H", "H", "H", "H", "H", "Er", "Er", "Er", "H", "H", "H", "H", "H", "H", "Er", "Er", "Er", "H", "H", "H", "H", "H", "H", "Er", "Er", "Er"], "cartesian_positions_angstrom": [[2.099, 3.624, -14.967], [5.292, 1.903, -14.947], [2.2, -0.001, -14.959], [1.099, 5.547, -13.487], [1.072, 1.815, -13.48], [4.234, 3.703, -13.488], [0.008, 3.691, -12.945], [3.197, 1.842, -12.791], [2.156, 3.663, -12.741], [5.296, 1.843, -12.745], [2.147, 0.033, -12.742], [-0.002, 0.004, -10.934], [3.143, -0.001, -10.692], [1.609, 2.803, -10.695], [4.808, 2.734, -10.696], [3.188, 1.846, -10.072], [0.057, 1.844, -10.039], [1.563, 4.657, -10.04], [-1.628, 4.557, -10.038], [0.015, 1.83, -8.098], [1.599, 4.621, -8.098], [-1.611, 4.598, -8.097], [3.19, 1.842, -8.1], [1.607, 2.768, -7.467], [4.783, 2.75, -7.466], [3.179, 0.008, -7.467], [0.001, 0.001, -7.439], [-0.002, 0.002, -5.498], [4.784, 2.761, -5.513], [-0.006, 5.524, -5.513], [1.593, 2.767, -5.513], [1.588, 4.605, -4.866], [3.186, 1.843, -4.87], [-1.595, 4.601, -4.866], [0.0, 1.846, -4.866], [1.594, 4.602, -2.917], [3.188, 1.841, -2.917], [-1.594, 4.602, -2.917], [0.0, 1.841, -2.917], [0.0, 0.0, -2.277], [4.783, 2.761, -2.277], [0.0, 5.522, -2.277], [1.594, 2.761, -2.277], [0.0, 0.0, -0.32], [4.783, 2.761, -0.32], [0.0, 5.522, -0.32], [1.594, 2.761, -0.32], [1.594, 4.602, 0.32], [3.188, 1.841, 0.32], [-1.594, 4.602, 0.32], [0.0, 1.841, 0.32], [1.594, 4.602, 2.277], [3.188, 1.841, 2.277], [-1.594, 4.602, 2.277], [0.0, 1.841, 2.277], [0.0, 0.0, 2.917], [4.783, 2.761, 2.917], [0.0, 5.522, 2.917], [1.594, 2.761, 2.917], [-0.038, 0.034, 4.908], [4.774, 2.747, 4.877], [-0.015, 5.436, 4.809], [1.591, 2.776, 4.889], [1.585, 4.598, 5.6], [3.173, 1.799, 5.465], [-1.651, 4.593, 5.469], [0.011, 1.876, 5.603], [3.026, 0.513, 7.451], [0.033, 0.107, 8.415], [-1.667, 4.702, 7.474], [1.457, 4.784, 7.611], [-1.706, 2.851, 8.039], [-0.023, 1.985, 7.604], [3.132, 1.955, 8.911], [1.415, 2.988, 8.611], [4.1, 0.101, 9.957], [-1.74, 5.531, 10.369], [1.117, 3.451, 10.487], [-1.158, 5.539, 11.24], [4.8, 1.57, 11.532], [-0.5, 3.463, 12.027], [2.621, 2.175, 11.638], [3.082, 5.642, 12.194], [3.729, 3.668, 12.881], [1.279, 4.539, 13.068], [0.796, 1.883, 12.966], [-0.431, 3.525, 14.342], [2.842, 1.716, 14.262], [2.92, 5.497, 14.387], [0.705, 5.396, 15.055], [3.898, 3.553, 15.115], [0.76, 1.704, 15.166], [1.773, 3.586, 15.74], [-1.391, 5.392, 15.772], [4.961, 1.714, 15.737], [0.711, 1.71, 17.311], [3.898, 3.558, 17.272], [0.697, 5.377, 17.252], [1.771, 3.542, 17.988], [-1.432, 5.385, 18.013], [4.946, 1.709, 17.974], [2.811, 5.388, 18.708], [2.826, 1.705, 18.707], [-0.363, 3.544, 18.701], [1.762, 3.575, 20.228], [-1.414, 5.407, 20.254], [4.951, 1.722, 20.144], [2.805, 5.475, 20.875], [2.899, 1.762, 20.873], [-0.386, 3.502, 20.88]]}}], "notes_on_the_results": {"notes": ["in cell 1 one or more of the contact's atoms have at least four N neighbours, as in their nitride, which the mixed layer's thickness can miss; the barrier is that of this reacted interface", "in cell 1 the two interfaces together hold much more N than the semiconductor's formula gives, as the search could add and remove atoms; a real contact with less N to draw on could have another barrier", "in its cell the two crystals have mixed, so the interface isn't abrupt: the barrier there is that of the mixed layer found, and not of the contact's own crystal and face, and the interface energy includes the heat of that reaction, as far as this thin cell and short search let it go", "the search could add or remove atoms at the chemical potentials given, as if from a reservoir, and the interface energy includes what that gained; had the two crystals been their only source, with pure elements left over, the same cells would give 2.01 J/m², or less if those elements reacted in turn", "the bulk lattices, and any relaxation that isn't's, with its printed forces, are from older builds, which hold a lanthanide's 4f shell in the core by other PAW files: pslibrary's, with an added f projector"]}, "run_times": ["structure search with the learned potential PET-MAD (110 atoms): 790 s on 16 vCPUs (AMD EPYC).", "r²SCAN relaxation in our DFT code (110 atoms): 205 s on 16 vCPUs (AMD EPYC).", "r²SCAN single point of a contact's cell in our DFT code (110 atoms): 76 s on 16 vCPUs (AMD EPYC).", "r²SCAN single point of the bulk semiconductor in our DFT code (4 atoms): 3 s on 16 vCPUs (AMD EPYC).", "r²SCAN single points of the bulk references in our DFT code, 3 runs (2 to 4 atoms): 3 to 8 s each on 8 vCPUs (AMD EPYC, Intel Xeon).", "r²SCAN single points of the bulk references in our DFT code, 3 runs (2 to 4 atoms): 5 to 7 s each on 16 vCPUs (AMD EPYC, Intel Xeon)."]}